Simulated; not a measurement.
{"formula": "RbSb2Se4", "space_group": "P-1", "property": "Seebeck coefficient against doping and temperature", "of": {"carriers": "electrons"}, "method": {"name": "Boltzmann equation at a constant relaxation time, on HSE06's bands with spin–orbit coupling, as our own script fitted them to its levels and r²SCAN's", "program": "The DFT code and BoltzTraP2 26.3.1", "known_error": "In our only tests with gaps over 1 eV in r²SCAN, on three oxides and TiCoSb, whose gaps reach 2.2 eV, it fell short of all 14 measured coefficients, typically by a third. Our checks add no k-points between the lines that a note describes, so a value can occasionally be off by several times what they show, above all where many bands cross near an edge, as in a supercell."}, "notes": ["Each mass is that of one parabolic band with as many electrons and the same conductivity or Seebeck coefficient.", "The values without an axis are for grains of all orientations side by side. In so low a symmetry the axes are the conductivity's principal ones, which are found anew at each doping and temperature.", "While one sign of carrier conducts, the coefficient depends on how the relaxation time changes with energy, and not on its length. The second set of values has scattering in proportion to the density of states, which in doped crystals missed measurements by more, nearly always falling short, and sometimes had the wrong sign.", "The highest power factor is sought among the dopings of 10¹⁷ to 10²¹ per cm³ that give the coefficient the carriers' own sign, and leave the Fermi level within 0.5 eV of the gap.", "Doping only moves the Fermi level in the static crystal's bands, which is crude at 10²¹ per cm³. Phonon drag and polarons are left out, and whether the crystal can be so doped or so heated isn't calculated.", "The remaining notes are on the crystal's structure and ground state.", "The gap in r²SCAN+rVV10 is typically 20 to 30% too narrow, by our tests."], "values": {"net_doping_per_cm3": [1e+18, 1e+19, 1e+20, 1e+21], "seebeck_coefficient_microvolt_per_K": {"300 K": [-521, -324, -144, -47], "600 K": [-622, -425, -235, -92], "900 K": [-685, -487, -293, -126]}, "seebeck_coefficient_with_scattering_by_density_of_states_microvolt_per_K": {"300 K": [-469, -273, -92, -19], "600 K": [-552, -355, -163, -35], "900 K": [-610, -413, -219, -65]}, "seebeck_coefficient_by_axis_microvolt_per_K": {"best conducting": {"300 K": [-513, -317, -137, -37], "600 K": [-608, -411, -221, -76], "900 K": [-668, -470, -276, -108]}, "second": {"300 K": [-551, -354, -171, -76], "600 K": [-682, -484, -293, -130], "900 K": [-741, -543, -347, -160]}, "third": {"300 K": [-559, -362, -179, -49], "600 K": [-642, -445, -251, -104], "900 K": [-703, -505, -311, -145]}}, "conductivity_over_relaxation_time_1e18_per_ohm_m_s": {"300 K": [0.047, 0.46, 4.3, 26], "600 K": [0.037, 0.37, 3.5, 24], "900 K": [0.03, 0.29, 2.8, 22]}, "conductivity_over_relaxation_time_by_axis_1e18_per_ohm_m_s": {"best conducting": {"300 K": [0.12, 1.1, 10, 51], "600 K": [0.084, 0.83, 7.7, 47], "900 K": [0.062, 0.62, 5.9, 41]}, "second": {"300 K": [0.014, 0.14, 1.5, 17], "600 K": [0.015, 0.15, 1.6, 18], "900 K": [0.016, 0.16, 1.6, 17]}, "third": {"300 K": [0.011, 0.11, 1.2, 8.7], "600 K": [0.012, 0.12, 1.1, 8.6], "900 K": [0.01, 0.1, 0.99, 8.3]}}, "undoped_seebeck_coefficient_microvolt_per_K": {"900 K": -111}, "undoped_seebeck_coefficient_with_scattering_by_density_of_states_microvolt_per_K": {"900 K": -20}, "undoped_seebeck_coefficient_by_axis_microvolt_per_K": {"best conducting": {"900 K": -312}, "second": {"900 K": 303}, "third": {"900 K": -136}}, "undoped_conductivity_over_relaxation_time_1e18_per_ohm_m_s": {"900 K": 0.00058}, "undoped_conductivity_over_relaxation_time_by_axis_1e18_per_ohm_m_s": {"best conducting": {"900 K": 0.001}, "second": {"900 K": 0.00051}, "third": {"900 K": 0.00022}}, "undoped_carriers_of_each_sign_per_cm3": {"900 K": 1.1e+16}, "fermi_level_above_the_conduction_band_bottom_eV": {"300 K": [-0.09, -0.03, 0.05, 0.2], "600 K": [-0.25, -0.13, 0.0, 0.19], "900 K": [-0.44, -0.26, -0.07, 0.16]}, "conductivity_mass_in_electron_masses": {"300 K": [0.6, 0.61, 0.65, 1.1], "600 K": [0.76, 0.77, 0.81, 1.2], "900 K": [0.95, 0.96, 0.99, 1.3]}, "seebeck_mass_in_electron_masses": {"300 K": [1.2, 1.2, 1.2, 1.6], "600 K": [1.4, 1.4, 1.4, 1.6], "900 K": [1.5, 1.5, 1.5, 1.6]}, "highest_power_factor_over_relaxation_time_1e10_W_per_m_K2_s": {"300 K": 9.1, "600 K": 23, "900 K": 37}, "doping_at_that_power_factor_per_cm3": {"300 K": 1e+20, "600 K": 4e+20, "900 K": 6e+20}, "seebeck_coefficient_at_that_power_factor_microvolt_per_K": {"300 K": -147, "600 K": -145, "900 K": -158}, "gap_of_these_bands_eV": 1.56}, "structure": {"cell": {"a": 6.486, "b": 7.04, "c": 9.636, "alpha": 80.87, "beta": 85.76, "gamma": 74.5}, "sites": [["Rb", "2i", 0.1759, 0.183, 0.0618], ["Sb", "2i", 0.1595, 0.1858, 0.5436], ["Sb", "2i", 0.439, 0.5999, 0.6678], ["Se", "2i", 0.0871, 0.4881, 0.7148], ["Se", "2i", 0.2182, 0.8527, 0.3847], ["Se", "2i", 0.3232, 0.9335, 0.771], ["Se", "2i", 0.3926, 0.5944, 0.0847]], "relaxed_in": "r²SCAN+rVV10", "starting_structure": "a calculated one from the Materials Project"}, "ground_state": {"method": "r²SCAN+rVV10", "program": "dft", "energy_above_hull_meV_per_atom": 0, "magnetic_order": "none"}, "notes_on_the_results": {"notes": ["The bands are r²SCAN's, corrected by a fit to HSE06's own levels at 37 k-points. Near the edges the fit misses a point that is left out of it by about 7 meV, on average.", "The bands have a gap of 1.56 eV, against a gap of 1.22 eV in r²SCAN with spin–orbit coupling.", "Within 0.3 eV of their bottom, the conduction bands have minima at the zone-boundary point k = (0.5, 0.5, 0) (one valley), at a point near k = (0.28, −0.37, 0.08) (2 valleys, 0.11 eV higher), at a point near k = (−0.22, 0.25, 0.15) (2 valleys, 0.15 eV higher) and at a point near k = (0.57, 0.32, −0.15) (2 valleys, 0.24 eV higher). Here k is in the reciprocal axes of the conventional cell. Valleys with a barrier of under 15 meV between them count as one. Where two bands cross, the interpolation can make the crossing look like a valley.", "The sums count the calculated bands' states within 1.2 eV of the band edges, with BoltzTraP2's limit on the Fermi function's argument (fd._FD_XMAX) set to 60. For the second set, our script finds the mean squared velocity at each energy in bins of 0.005 meV, on up to eight randomly shifted k-meshes.", "BoltzTraP2 interpolated the bands from 2,747 k-points that symmetry leaves distinct, and misses further points near the edges by about 1 meV. The crystal's lattice planes lie up to 9.5 Å apart, so each k-point near a band edge was put on a line of 16 across the zone, at right angles to those planes. As a check, the sums were repeated with lines of half as many, and with a Fourier series that is smoother from one line to the next, each time with other random shifts. That changes the given tables of Seebeck coefficients and conductivities by 3% or less, with a coefficient's size taken as at least 86 μV/K and at most 500.", "The undoped values hang on the gap, and the coefficient above all on the assumption that electrons and holes have the same relaxation time. At 900 K they hold only for a perfect crystal, since a real one's defects can outnumber so few carriers. At 300 and 600 K so few carriers cross the gap that they aren't given."]}, "run_times": {"this_property": ["r²SCAN single point, 2 runs (14 atoms): 9 s (24 k-points) and 23 s (100 k-points) on 4 vCPUs (AMD EPYC 9R45).", "r²SCAN single point with band energies, 4 runs (14 atoms, 24 k-points): from 20 s (bands at 15 k-points) to 59 s (bands at 61 k-points) on 4 vCPUs, summing to 2.7 min.", "r²SCAN+SOC single point with band energies, 12 runs (14 atoms, 24 k-points): from 11 s (bands at 11 k-points) to 2.1 min (bands at 69 k-points) on 16 vCPUs, summing to 15 min.", "Gaussian-process model of a hybrid's correction to the bands, 3 runs: 2 s each on 4 vCPUs (AMD EPYC), summing to 6 s.", "HSE06+SOC single point with band energies, 5 runs (14 atoms, 12 k-points, bands at 6 k-points, light settings): 1.7 to 3.1 min each on 32 vCPUs (Intel Xeon), summing to 12 min.", "r²SCAN+SOC single point with band energies, 29 runs (14 atoms, 24 k-points): from 48 s to 5.3 min (both of those: bands at 75 k-points) on 16 vCPUs (Intel Xeon), summing to 54 min.", "BoltzTraP2, band interpolation and Boltzmann transport, 3 runs (14 atoms, 10 bands): from 21 s (1,375 irreducible k-points) to 59 s (2,747 irreducible k-points) on 4 vCPUs (AMD EPYC), summing to 2.0 min.", "BoltzTraP2, band interpolation and search for valleys (14 atoms, 10 bands, 586 irreducible k-points): 5 s on 4 vCPUs (AMD EPYC).", "Together these used 25 vCPU-hours."]}}